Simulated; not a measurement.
{"formula": "BaSc2Pt2", "space_group": "I4/mmm", "property": "orbital make-up of the electronic states", "method": {"name": "r²SCAN, with Löwdin's projections of the states", "program": "our DFT code", "known_error": "In our tests on 61 crystals, our DFT code and VASP agreed within 0.05 eV on a centre and 1 point on a share nine times in ten, but another choice of orbitals often changes a share by 10 to 60% of itself, and typically moves a centre by 0.1 eV, or by 0.3 for an early metal's d and 0.7 for a metal's p."}, "notes": ["Our DFT code projects the states on free atoms' orbitals, made orthogonal by Löwdin's method, and our own script averages over energy, so counts and shares are approximate.", "A shell's centre is the mean energy of the middle 80% of its filled states, over all its element's atoms, and its marks are the means around their 10% and 90% points. Its count includes its share of the bonds, so a formally empty shell has one too.", "Energies are from the Fermi level, and states are counted down to −12 eV, or −17 for Ba 5p and Sc 3d. A shell may have gaps between its marks, so its centre is a mean and needn't be a level. Weight in a distant band can pull a mark far out, and the centre too.", "Densities of states are of both spins, and are converged to about 5%, except beside narrow peaks and in dips. Those at the Fermi level are averaged over about 0.1 eV, so beside a steep edge they take in its tail.", "The rest of the states lies in shells that aren't named, such as most elements' outer s, or in no orbital, as between the atoms. Most metals' empty p shells aren't projected on, so their neighbours' counts and shares take in part of that weight.", "The empty d shell of Ba is projected on for the shares, and not for the counts.", "The d shells of Ba and Sc are wide enough to take in part of the neighbours' states, so their weight in the filled states and at the Fermi level can be too high.", "These states are calculated without spin–orbit coupling, which would split Ba 5p and Pt 5d."], "caution": "The crystal's structure or ground state is in some doubt; see the notes after the results.", "values": {"filled_shells": {"Ba 5p": {"electrons_per_atom": 6.0, "centre_eV": -13.84, "lower_mark_eV": -13.9, "upper_mark_eV": -13.6}, "Sc 3d": {"electrons_per_atom": 1.8, "centre_eV": -2.43, "lower_mark_eV": -4.4, "upper_mark_eV": -0.3}, "Pt 5d": {"electrons_per_atom": 9.1, "centre_eV": -3.8, "lower_mark_eV": -4.4, "upper_mark_eV": -3.1}}, "states_at_the_fermi_level_per_eV_per_atom": 0.72, "mean_states_per_eV_per_atom_in_ranges_from_the_fermi_level": {"−1.5 to 0 eV": 0.49, "−0.3 to 0 eV": 0.47, "0 to 0.3 eV": 1.28, "0 to 1.5 eV": 1.2}, "shares_at_the_fermi_level_percent": {"Sc 3d": 52, "Ba 5d": 23, "Pt 5d": 7, "the rest": 18}, "states_at_the_fermi_level_per_eV_per_atom_of_its_element": {"Ba 5d": 0.83, "Sc 3d": 0.94, "Pt 5d": 0.13}}, "structure": {"cell": {"a": 4.538, "c": 11.851}, "sites": [["Ba", "2a", 0, 0, 0], ["Sc", "4d", 0, 0.5, 0.25], ["Pt", "4e", 0, 0, 0.3778]], "relaxed_in": "r²SCAN", "starting_structure": "a calculated one from the Alexandria database"}, "ground_state": {"method": "r²SCAN", "program": "our DFT code", "energy_above_hull_meV_per_atom": 57, "magnetic_order": "none"}, "notes_on_the_results": {"notes": ["Within 1.5 eV of the Fermi level the density of states, per eV and atom and averaged over about 0.1 eV, is highest (2.01) at +1.40 eV. Within 1.5 eV of the Fermi level it is lowest (0.31) at the lower end of that range.", "The remaining notes are on the crystal's structure and ground state.", "Spin–orbit coupling takes the ground state's density of states at the Fermi level from 0.72 to 0.54 per eV per atom. So large a change may come from a sharp peak, and is then unreliable."]}, "run_times": {"this_property": ["Our DFT code, r²SCAN single point with density of states, 2 runs (5 atoms, 9×9×9 k-mesh, 16×16×16 k-mesh for the density of states): 11 to 13 s each on 16 vCPUs (AMD EPYC).", "Of these, the runs added for the analysis of the shells (methods run: r²SCAN) used 2.9 vCPU-minutes.", "Of these, the runs added for the analysis of the Fermi level (methods run: r²SCAN) used 3.5 vCPU-minutes.", "A calculation may also rest on runs that weren't added for it."]}}